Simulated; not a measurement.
{"material": "amorphous SiO₂/largely crystalline HfO₂ with an oxide layer of Pr", "family": "dipole layers between amorphous silica and largely crystalline hafnia", "design": {"dopant": "Pr", "codopant": null, "share": 50}, "added_cations_1e14_per_cm2": {"Pr": 7.26}, "method": "Learned potentials made this structure. NEP89 quenched the two films, and PET-MAD relaxed them, and then, with every mass set to 25 u, melted the middle of the stack at 5000 K, held it at 3200 K for 4.5 ps, cooled it to 1400 K in 9 ps and then to 100 K, and relaxed it. r²SCAN in our DFT code at 500 eV (PAW, Γ point, dipole correction) then relaxed it for up to 12 steps, towards 0.12 eV/Å. Atoms tagged 0 stayed where the potentials put them, and those tagged 2 moved as one body. The undoped stacks' and crystalline oxides' values were calculated beforehand in our DFT code, with the same PAW files. A threshold shift is the vacuum step of a blank, which is the same stack with a layer of HfO₂, less this stack's. The learned potential is poor for open 4f shells, so it melted La in place of Pr, and only the DFT relaxation tells the two apart. There Pr is trivalent, with its 4f electrons held in the core, so their levels are left out of the gap.", "check_against_measurements": "This method missed its check: for six elements, differences between mean shifts were 0.32 V off, where 0.25 was allowed and predicting no change gives 0.44. That supports a large change's direction, and not its size. The other quantities are unchecked. No measured shift was compared for Pr.", "limits": "There is no silicon channel, gate metal or fixed charge, and the layer was put at the interface by hand. The potentials have no explicit long-range electrostatics. PET-MAD's energies favour large dipoles more than r²SCAN's do, so it probably exaggerates differences between layers. The slab's free faces can set its gap. The melt's height is fixed by an assumed volume for each oxide, which the added thickness mostly repeats.", "note": "This is one small glass. Its step scatters from glass to glass by 0.6 to 1.2 V, depending on the layer, so only the mean of many is a prediction. A state's shares are as our DFT code divides it among the atoms, and another division would give other shares.", "caution": "Some of these results are doubtful; see the notes after them.", "zero_of_the_shifts": "The blank only adds HfO₂ to HfO₂, which should shift nothing, yet its vacuum step lies 0.26 ± 0.05 V from that of the stack with no layer, for an unknown cause. So the zero of these shifts is unsure by about that much, and those from the blank were mostly more negative than the measured ones.", "threshold_shift_of_all_cells_V": {"mean": -0.682, "standard_error": 0.071, "cells": 128, "mean_from_the_stack_with_no_layer": -0.417}, "r2SCAN": {"vacuum_step_hafnia_less_silica_eV": -1.153, "slab_gap_eV": 3.946, "highest_filled_state_shares": {"Si": 0.01, "O": 0.96, "Hf": 0.03, "Pr": 0.01}, "lowest_empty_state_shares": {"Si": 0.0, "O": 0.39, "Hf": 0.61, "Pr": 0.0}, "threshold_shift_V": 0.302, "largest_force_left_eV_per_angstrom": 0.049, "dopants": {"Pr": {"effective_coordination_number": 5.62, "oxygen_bond_angstrom": 2.427, "share_of_its_oxygens_on_Si": 0.39, "share_of_its_oxygens_on_Hf": 0.67}}, "Si_O_Si_bridges": 42, "oxygens_on_one_Si": 12, "O_O_bonds": 0}, "structure_from_the_learned_potentials": {"cell_angstrom": [10.5, 10.5, 29.0], "elements": "Si O Si O O O O O O Si O O O O Si Si O Si O Si O O O O Si O Si Si O O Si O O Si Si Si O O O Si O Si O O O Si Si Si Si O O O O O O O O O O O Si Si O O Si O O Si O O O O O O O Hf Hf O O Hf O O O Hf O O Hf O Hf O O Hf O Hf O O Hf Hf O O Hf O O Hf O O O O Hf Hf Hf O O O O O Hf O Hf O O O O O O O O Hf Hf O O O Hf Hf Hf O O O O O O Hf Hf O Pr O O O Pr O O O O Pr Pr Pr Pr O O O O O Pr Pr", "tags": "00010100001101010001111001111001111101100101001000011001000111011110001111212111112121212121211111221211212122221112212222211211122122121222122211111111111111111111", "positions_angstrom": [[9.522, 5.212, 6.248], [1.116, 10.161, 7.458], [8.882, 2.516, 6.241], [5.75, 4.854, 16.51], [2.77, 6.05, 5.415], [0.437, 3.956, 11.834], [8.828, 3.955, 5.464], [6.67, 3.954, 8.814], [2.35, 8.626, 5.533], [1.227, 9.735, 5.868], [0.764, 5.848, 13.438], [0.004, 6.295, 10.505], [7.623, 1.512, 5.974], [4.3, 8.095, 10.076], [9.323, 7.994, 6.187], [3.268, 4.483, 8.996], [2.025, 3.406, 5.153], [4.542, 7.228, 8.698], [2.175, 1.933, 7.203], [2.551, 0.67, 11.152], [8.891, 1.495, 10.863], [0.478, 1.736, 9.135], [3.361, 1.87, 11.785], [5.944, 7.46, 7.88], [6.15, 8.318, 6.5], [0.924, 0.77, 11.496], [1.122, 7.416, 13.041], [9.129, 9.084, 8.715], [2.72, 0.523, 9.504], [8.635, 5.38, 7.615], [1.447, 2.0, 5.746], [8.572, 8.106, 9.922], [6.232, 2.097, 10.678], [9.388, 7.321, 11.139], [1.029, 4.199, 13.381], [0.295, 4.704, 10.393], [1.71, 0.561, 5.025], [4.216, 3.201, 9.403], [5.815, 7.378, 15.363], [3.375, 7.465, 5.983], [9.518, 6.581, 5.405], [7.468, 1.522, 11.685], [7.717, 8.217, 6.08], [4.267, 5.727, 9.311], [3.365, 7.484, 7.609], [2.111, 4.739, 6.129], [3.776, 8.334, 11.64], [8.258, 4.146, 8.59], [6.875, 0.624, 7.14], [3.033, 4.495, 7.424], [9.944, 7.774, 7.693], [1.155, 8.199, 14.485], [1.778, 4.508, 9.692], [5.924, 9.937, 6.592], [8.842, 2.826, 7.839], [10.134, 9.94, 9.629], [4.935, 7.755, 5.528], [0.576, 4.932, 6.627], [10.242, 9.147, 5.499], [3.096, 9.787, 11.741], [10.282, 0.897, 10.345], [5.748, 2.665, 9.238], [5.98, 1.523, 8.132], [10.393, 8.131, 12.184], [5.393, 5.801, 15.188], [9.296, 4.215, 9.868], [8.249, 6.703, 12.101], [1.67, 0.915, 8.356], [10.326, 1.927, 5.869], [8.086, 10.448, 7.985], [3.775, 5.872, 15.146], [2.522, 7.376, 12.191], [0.168, 9.496, 19.259], [8.959, 6.484, 15.324], [1.44, 4.738, 23.97], [4.988, 5.145, 18.397], [8.445, 6.183, 22.44], [9.822, 6.872, 18.009], [6.664, 6.316, 18.337], [10.016, 7.67, 19.813], [2.486, 3.677, 13.788], [5.004, 2.206, 14.813], [6.688, 2.347, 21.964], [3.441, 7.851, 19.784], [1.434, 2.294, 23.907], [5.229, 8.881, 19.476], [3.189, 3.59, 23.546], [8.245, 8.803, 19.677], [6.69, 3.597, 23.551], [10.056, 1.374, 18.049], [4.943, 9.988, 23.967], [3.144, 2.788, 19.879], [10.187, 7.59, 21.949], [1.597, 5.484, 18.231], [8.354, 1.178, 20.234], [1.487, 6.857, 19.949], [10.28, 7.701, 16.133], [4.73, 0.115, 18.373], [6.693, 10.317, 22.153], [8.446, 9.995, 23.964], [6.575, 2.254, 19.617], [3.193, 5.061, 22.155], [4.919, 6.431, 20.336], [8.788, 10.374, 18.567], [10.19, 10.316, 22.143], [1.69, 4.151, 19.973], [3.188, 2.34, 21.959], [1.503, 1.345, 20.195], [4.943, 0.932, 22.444], [10.193, 8.844, 23.533], [1.441, 0.928, 22.432], [10.182, 2.344, 21.953], [5.496, 2.231, 17.784], [6.127, 5.082, 13.92], [8.487, 6.366, 20.389], [8.441, 2.302, 23.916], [4.943, 6.179, 22.443], [7.824, 3.68, 19.082], [3.195, 8.842, 23.537], [6.703, 7.595, 21.958], [3.197, 7.588, 21.954], [3.195, 10.313, 22.146], [4.937, 4.74, 23.975], [4.966, 8.238, 12.706], [3.643, 6.689, 18.176], [1.443, 7.547, 23.902], [4.879, 1.124, 20.281], [6.378, 1.391, 16.042], [1.396, 0.376, 18.315], [8.453, 7.551, 23.915], [6.692, 5.068, 22.161], [3.116, 1.516, 18.272], [8.441, 0.936, 22.438], [1.442, 6.174, 22.436], [6.744, 7.496, 19.881], [4.936, 2.297, 23.92], [3.155, 4.183, 17.871], [4.948, 7.548, 23.913], [8.442, 4.745, 23.971], [10.192, 5.062, 22.15], [4.996, 3.748, 19.877], [6.698, 8.845, 23.543], [10.189, 3.591, 23.542], [1.444, 9.988, 23.957], [6.954, 8.749, 13.619], [4.81, 10.334, 16.424], [1.492, 0.902, 16.316], [7.601, 0.132, 15.102], [10.042, 3.088, 19.752], [7.115, 0.075, 12.234], [2.903, 9.404, 18.526], [6.897, 0.378, 18.168], [10.376, 3.507, 14.313], [8.31, 4.94, 17.157], [3.444, 8.006, 15.797], [3.073, 2.646, 16.035], [9.733, 1.323, 15.467], [9.582, 9.491, 16.747], [7.442, 2.74, 12.761], [7.984, 2.684, 16.086], [0.13, 4.292, 17.711], [1.535, 6.928, 16.764], [8.422, 4.789, 13.432], [4.791, 3.215, 12.783]]}, "structure_after_r2SCAN": {"cell_angstrom": [10.5, 10.5, 29.0], "elements": "Si O Si O O O O O O Si O O O O Si Si O Si O Si O O O O Si O Si Si O O Si O O Si Si Si O O O Si O Si O O O Si Si Si Si O O O O O O O O O O O Si Si O O Si O O Si O O O O O O O Hf Hf O O Hf O O O Hf O O Hf O Hf O O Hf O Hf O O Hf Hf O O Hf O O Hf O O O O Hf Hf Hf O O O O O Hf O Hf O O O O O O O O Hf Hf O O O Hf Hf Hf O O O O O O Hf Hf O Pr O O O Pr O O O O Pr Pr Pr Pr O O O O O Pr Pr", "tags": "00010100001101010001111001111001111101100101001000011001000111011110001111212111112121212121211111221211212122221112212222211211122122121222122211111111111111111111", "positions_angstrom": [[9.522, 5.212, 6.248], [1.116, 10.161, 7.458], [8.882, 2.516, 6.241], [5.829, 4.804, 16.076], [2.77, 6.05, 5.415], [0.407, 3.986, 11.755], [8.828, 3.955, 5.464], [6.67, 3.954, 8.814], [2.35, 8.626, 5.533], [1.227, 9.735, 5.868], [0.81, 5.907, 13.263], [-0.024, 6.31, 10.343], [7.623, 1.512, 5.974], [4.379, 8.156, 10.03], [9.323, 7.994, 6.187], [3.262, 4.495, 8.989], [2.025, 3.406, 5.153], [4.542, 7.228, 8.698], [2.175, 1.933, 7.203], [2.541, 0.679, 11.135], [8.878, 1.497, 10.785], [0.474, 1.742, 9.109], [3.342, 1.892, 11.714], [5.944, 7.46, 7.88], [6.15, 8.318, 6.5], [0.906, 0.78, 11.472], [1.17, 7.448, 12.78], [9.118, 9.122, 8.675], [2.717, 0.512, 9.489], [8.635, 5.38, 7.615], [1.447, 2.0, 5.746], [8.511, 8.136, 9.826], [6.199, 2.114, 10.654], [9.373, 7.343, 10.99], [1.084, 4.265, 13.262], [0.282, 4.724, 10.316], [1.71, 0.561, 5.025], [4.216, 3.222, 9.394], [5.928, 7.38, 15.156], [3.375, 7.465, 5.983], [9.518, 6.581, 5.405], [7.45, 1.457, 11.602], [7.717, 8.217, 6.08], [4.251, 5.742, 9.324], [3.365, 7.484, 7.609], [2.111, 4.739, 6.129], [3.782, 8.358, 11.562], [8.258, 4.146, 8.59], [6.875, 0.624, 7.14], [3.033, 4.495, 7.424], [9.944, 7.774, 7.693], [1.287, 8.287, 14.168], [1.773, 4.512, 9.656], [5.924, 9.937, 6.592], [8.842, 2.826, 7.839], [10.146, 9.936, 9.599], [4.935, 7.755, 5.528], [0.576, 4.932, 6.627], [10.242, 9.147, 5.499], [3.056, 9.785, 11.724], [10.276, 0.896, 10.31], [5.737, 2.673, 9.214], [5.98, 1.523, 8.132], [10.402, 8.162, 11.988], [5.483, 5.84, 14.825], [9.263, 4.208, 9.876], [8.248, 6.731, 11.957], [1.67, 0.915, 8.356], [10.326, 1.927, 5.869], [8.086, 10.448, 7.985], [3.884, 5.914, 14.692], [2.523, 7.325, 11.882], [0.214, 9.493, 18.836], [8.968, 6.495, 14.907], [1.493, 4.736, 23.483], [5.041, 5.108, 17.937], [8.498, 6.18, 21.953], [9.851, 6.868, 17.552], [6.724, 6.268, 17.9], [10.068, 7.664, 19.343], [2.547, 3.735, 13.591], [5.109, 2.213, 14.404], [6.742, 2.345, 21.477], [3.497, 7.818, 19.287], [1.487, 2.292, 23.42], [5.277, 8.854, 18.976], [3.242, 3.588, 23.06], [8.284, 8.786, 19.162], [6.743, 3.595, 23.064], [10.118, 1.357, 17.554], [4.996, 9.986, 23.48], [3.196, 2.76, 19.407], [10.24, 7.588, 21.462], [1.658, 5.437, 17.786], [8.418, 1.145, 19.759], [1.544, 6.834, 19.477], [10.349, 7.665, 15.718], [4.792, 0.087, 17.889], [6.746, 10.315, 21.666], [8.499, 9.992, 23.478], [6.635, 2.234, 19.16], [3.246, 5.059, 21.668], [4.968, 6.413, 19.858], [8.834, 10.355, 18.086], [10.243, 10.314, 21.656], [1.742, 4.116, 19.522], [3.241, 2.338, 21.472], [1.545, 1.319, 19.714], [4.996, 0.929, 21.958], [10.246, 8.841, 23.046], [1.494, 0.926, 21.945], [10.235, 2.342, 21.466], [5.515, 2.215, 17.313], [6.232, 5.187, 13.529], [8.54, 6.369, 19.913], [8.494, 2.3, 23.429], [4.996, 6.177, 21.956], [7.885, 3.646, 18.656], [3.248, 8.84, 23.05], [6.756, 7.593, 21.471], [3.25, 7.586, 21.467], [3.248, 10.311, 21.659], [4.99, 4.738, 23.488], [4.87, 8.243, 12.726], [3.713, 6.649, 17.701], [1.496, 7.544, 23.415], [4.933, 1.098, 19.806], [6.513, 1.442, 15.609], [1.449, 0.313, 17.836], [8.506, 7.549, 23.428], [6.745, 5.065, 21.674], [3.162, 1.45, 17.828], [8.494, 0.933, 21.951], [1.495, 6.172, 21.949], [6.794, 7.483, 19.402], [4.989, 2.295, 23.433], [3.207, 4.127, 17.416], [5.001, 7.545, 23.426], [8.496, 4.743, 23.484], [10.245, 5.059, 21.664], [5.048, 3.717, 19.421], [6.751, 8.842, 23.056], [10.242, 3.589, 23.056], [1.497, 9.986, 23.47], [7.03, 8.644, 13.431], [4.844, 10.334, 15.948], [1.564, 0.846, 15.853], [7.735, 0.109, 14.771], [10.11, 3.006, 19.25], [7.11, -0.031, 11.998], [2.954, 9.339, 17.99], [6.956, 0.398, 17.686], [10.445, 3.574, 14.198], [8.366, 4.964, 16.772], [3.524, 8.051, 15.387], [3.213, 2.506, 15.654], [9.832, 1.331, 15.075], [9.723, 9.475, 16.323], [7.474, 2.651, 12.693], [8.054, 2.754, 15.683], [0.137, 4.314, 17.315], [1.589, 6.871, 16.333], [8.509, 4.735, 13.172], [4.831, 3.354, 12.524]]}, "notes_on_the_results": {"known_limit": "Where our DFT code holds a lanthanide's 4f shell in the core, it uses pslibrary's PAW files with an added f projector. That projector was set by agreement with VASP, so a repeat in VASP isn't wholly independent. "}, "run_times": ["melt and quench of 2 cells with the learned potential PET-MAD, 64 runs (164 atoms): 1,977 to 4,476 s each on 4 vCPUs (AMD EPYC, Intel Xeon).", "r²SCAN relaxation in our DFT code, 128 runs (164 atoms): 141 to 1,120 s each on 16 vCPUs (AMD EPYC, Intel Xeon).", "HSE06 single point in our DFT code, 4 runs (164 atoms): 504 to 854 s each on 16 vCPUs (AMD EPYC, Intel Xeon)."]}